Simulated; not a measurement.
{"subject": "Diffusion of one Na adatom on monolayer MoTe₂", "series": ["Adatoms on monolayer MoTe₂, in which the adatom changes", "Na adatoms on free-standing monolayers, in which the monolayer changes"], "substrate": "The cell has Mo₁₆Te₃₂ and one adatom, in 14.16 × 14.16 Å at 60°, and is 19.1 Å high. The sheet is free-standing, with no atom held, and its unstrained r²SCAN+rVV10 lattice constant is 3.540 Å. The clean slab was relaxed in each semilocal method, also from one random shake, which found nothing lower by over 0.02 eV.", "method": {"r²SCAN+rVV10": "Plane-wave PAW in the DFT code, with a cutoff of 450 eV (the middle of a smooth one), 2 × 2 k-points centred on Γ, Gaussian smearing of 0.01 eV extrapolated to zero, and a dipole correction. Spin is collinear, with a free moment. Each site and saddle is converged to 0.03 eV/Å on DFT's own forces, and each saddle's DFT curvature along its path is negative or nearly zero, unless a doubt says otherwise. Forces had an SCF tolerance of 1e-6 eV an atom, which is looser than the default. Each energy had the default, and the program's search for lower electronic states.", "rev-vdW-DF2": "Converged in the same way at its own lattice constant (-0.0%), with a cutoff of 420 eV. r²SCAN+rVV10's points didn't give its barriers, so it had a search of its own, from those paths.", "PBEsol": "Converged in the same way at its own lattice constant (-1.4%), with a cutoff of 420 eV. r²SCAN+rVV10's points didn't give its barriers, so it had a search of its own, from those paths.", "HSE06+D3(BJ)": "Single points on r²SCAN+rVV10's structures, at 420 eV, with the search for lower electronic states. D3 has its published weights, under which its coefficients can jump along a path, so the barriers are HSE06's without it. Only each route's highest saddle was repeated.", "search": "The learned potential PET-MAD-S v1.6.0, corrected to this case's 29 r²SCAN+rVV10 points, proposed the structures. From 8 unlike places it found 2 sites and traced 1 path between sites. Exchange with the surface's atoms isn't covered. Every energy here is DFT's, but which sites a saddle joins, and the stability of each point in other directions, rest on that corrected potential.", "left_out": "The energies have no zero-point or thermal part, and no spin–orbit coupling. The cell is neutral, and the surface has no defects but those named."}, "known_errors": ["Against 87 measured barriers on flat faces, mostly of metals, r²SCAN+rVV10's median error is 26% (0.08 eV), more often too high than too low, which misses our mark of 20%. Between cases that share an adatom or a substrate and differ by over 0.1 eV, it has the right order in 169 of 186 pairs, with a mean error of 47% of the mean difference. The measurements have errors too, and those of different laboratories sometimes differ severalfold. Only 9 of them aren't on metals (Ge(001), Si(001), TiO2(110), graphene), and there the median error is 31% (0.09 eV), or 26% in PBEsol.", "Against 26 measured adsorption energies of metal atoms, nearly all on metals, r²SCAN+rVV10's median error is 26% (0.53 eV; always guessing the measured median gives 15%), and it binds too strongly in 21. That misses our mark of 10%.", "A harder search from other starts, begun on another potential, was made for 10 random cases of this sort. It changed 1 of 8 barriers by over 0.03 eV (+0.03 eV), and 1 more had a value in only one of the searches. Rearranged structures are only met by chance, and it met one over 0.1 eV below the usual search's lowest in none of those cases. In one its lowest site was 0.4 eV (15%) higher.", "In 5 random cases on sheets, a wider cell changed barriers by a mean of 0.01 eV (2% of their mean size) and at most 0.02 eV, and adsorption energies by a mean of 0.03 eV (1% of their mean size) and at most 0.08 eV. In 1 case the larger cell gave no barrier."], "meanings": "An adsorption energy is from the clean slab and the free atom, and is negative where the atom binds. A barrier for hopping is the highest saddle on the lowest route that was found from the adatom's lowest site to a copy of it, less that site's energy. A structure counts as rearranged, and not as a site, if an atom of the slab has left its place, or if the adatom lies over 2 Å below where it would touch the slab from above (by covalent radii).", "doubts": ["Some of these results are doubtful; see the notes after them."], "energies_eV": {"barrier for hopping, in the easiest direction": {"r²SCAN+rVV10": 0.051, "rev-vdW-DF2": 0.066, "PBEsol": 0.079, "HSE06": 0.05}, "adsorption energy": {"r²SCAN+rVV10": -1.108, "rev-vdW-DF2": -0.855, "PBEsol": -0.905, "HSE06+D3(BJ)": -1.436}}, "agreement_between_methods": ["The barrier for hopping spans 0.029 eV among these 4 methods, or 47% of their mean size.", "The adsorption energy spans 0.581 eV among these 4 methods, or 54% of their mean size.", "They agree on the sign of each energy that more than one of them gives."], "rates_per_second": {"about": "At 25, 100, 250 and 400 °C, for crossing one copy of that saddle from the site that its barrier counts from, by transition-state theory with no tunnelling or recrossing. Every method takes r²SCAN+rVV10's prefactors, which treat the adatom alone, on a held slab, as a quantum harmonic oscillator. The prefactors haven't been checked against measurements, and an error of 0.1 eV in a barrier changes a rate 49-fold at 25 °C and 5.6-fold at 400 °C.", "hopping, in the easiest direction": {"prefactor": "1.8e12, 1.8e12, 1.8e12, 1.8e12 (from vibrations of 2.5, 2.6 and 4.9 THz at the site, and 3.4 and 5.1 THz across the saddle)", "note": "The barrier is under 3 kT from 25 °C in r²SCAN+rVV10, rev-vdW-DF2 and HSE06, and from 100 °C in PBEsol. The motion is then no longer by separate hops, and the rate is only a scale.", "r²SCAN+rVV10": "2.5e11, 3.7e11, 5.9e11, 7.6e11", "rev-vdW-DF2": "1.4e11, 2.3e11, 4.2e11, 5.9e11", "PBEsol": "8.5e10, 1.6e11, 3.2e11, 4.7e11", "HSE06": "2.6e11, 3.9e11, 6.0e11, 7.7e11", "fastest_over_slowest": "3.1, 2.5, 1.9, 1.6"}}, "routes_in_r²SCAN+rVV10": {"barrier for hopping, in the easiest direction": "Routes of this height span the whole plane. On the corrected potential one of them has 2 moves, of 2.0 and 2.0 Å, and advances by (1.8, 3.1) Å."}, "sites_and_saddles_in_r²SCAN+rVV10": {"lowest site": {"place": "a hexagon's centre", "nearest_neighbours_A": "1 Te at 3.06, 2 Te at 3.10", "height_over_the_clean_slab's_outermost_atom_A": 2.26, "most_displaced_atom_of_the_slab": "Mo, by 0.16 Å", "adatom's_Bader_charge_e": 0.88, "adatom's_Hirshfeld_moment_muB": 0.0, "cell's_moment_muB": 1.0, "highest_filled_and_lowest_empty_level_at_the_sampled_k_points_from_the_vacuum_eV": {"r²SCAN+rVV10": [-3.25, -2.86], "HSE06+D3(BJ)": [-3.61, -2.67]}, "atoms_around_the_adatom_A": "Na 0.00 0.00 0.00; Te 1.70 -0.98 -2.35; Te -1.82 -1.01 -2.30; Te -0.04 2.08 -2.30; Mo -1.87 1.08 -4.06; Mo 1.84 1.17 -4.06; Mo -0.09 -2.18 -4.06"}, "saddle of the hop": {"energy_over_the_lowest_site_eV": 0.051, "place": "0.9 Å from a hexagon's centre", "nearest_neighbours_A": "1 Te at 2.99, 1 Te at 3.01", "height_over_the_clean_slab's_outermost_atom_A": 2.33, "most_displaced_atom_of_the_slab": "Mo, by 0.17 Å", "adatom's_Bader_charge_e": 0.88, "adatom's_Hirshfeld_moment_muB": 0.0, "cell's_moment_muB": 1.0, "highest_filled_and_lowest_empty_level_at_the_sampled_k_points_from_the_vacuum_eV": {"r²SCAN+rVV10": [-3.2, -2.8], "HSE06+D3(BJ)": [-3.56, -2.62]}, "adatom's_rough_share_of_the_motion_along_the_path": 0.97, "atoms_around_the_adatom_A": "Na 0.00 0.00 0.00; Te 1.73 -0.08 -2.45; Te -1.81 -0.10 -2.41; Te -0.02 2.96 -2.34; Te -0.02 -3.23 -2.27; Mo -0.06 -1.30 -4.14"}, "other site 1": {"energy_over_the_lowest_site_eV": 0.027, "place": "the site above Mo", "nearest_neighbours_A": "3 Te at 3.07", "height_over_the_clean_slab's_outermost_atom_A": 2.22, "most_displaced_atom_of_the_slab": "Te, by 0.05 Å", "adatom's_Bader_charge_e": 0.87, "adatom's_Hirshfeld_moment_muB": 0.01, "cell's_moment_muB": 1.0, "atoms_around_the_adatom_A": "Na 0.00 0.00 0.00; Te -1.80 1.04 -2.26; Te 0.00 -2.08 -2.25; Te 1.80 1.03 -2.25; Mo 0.01 0.00 -4.01; Te 0.00 4.10 -2.21; Te -3.55 -2.06 -2.21; Te 3.56 -2.05 -2.21"}}, "in_the_other_searches": {"rev-vdW-DF2": {"lowest site": {"place": "the site above Mo", "nearest_neighbours_A": "3 Te at 3.11", "size_of_the_adatom's_moment_muB": 0.06}, "saddle of the easiest hop": {"place": "0.9 Å from a hexagon's centre", "nearest_neighbours_A": "2 Te at 3.10", "size_of_the_adatom's_moment_muB": 0.15}}, "PBEsol": {"lowest site": {"place": "the site above Mo", "nearest_neighbours_A": "3 Te at 3.09", "size_of_the_adatom's_moment_muB": 0.03}, "saddle of the easiest hop": {"place": "1.0 Å from a hexagon's centre", "nearest_neighbours_A": "2 Te at 3.03", "size_of_the_adatom's_moment_muB": 0.05}}}, "clean_surface": {"band_edges_on_a_Γ_centred_3x3_mesh_from_the_vacuum_eV": {"r²SCAN+rVV10": [-5.07, -3.9], "HSE06+D3(BJ)": [-5.21, -3.7]}, "the_same_at_the_k_points_of_the_adatom's_runs,_which_can_miss_the_edges": {"r²SCAN+rVV10": [-5.17, -3.78], "HSE06+D3(BJ)": [-5.31, -3.57]}}, "free_atom": {"moment_muB": {"r²SCAN+rVV10": 1.0, "rev-vdW-DF2": 1.0, "PBEsol": 1.0, "HSE06+D3(BJ)": 1.0}}, "notes_on_the_results": {"doubts": ["In r²SCAN+rVV10 the other site 1 has partly filled or nearly touching levels, so the energy and moment there may depend on the cell and the k-mesh, and no polaron was sought."]}, "run_times": ["r²SCAN+rVV10 scan of a sheet's lattice constant in the DFT code (3 atoms): 17 s on 8 vCPUs (AMD EPYC).", "r²SCAN+rVV10 relaxation of a clean slab (48 atoms): 219 s on 16 vCPUs (AMD EPYC).", "search for sites and paths on the learned potential PET-MAD-S v1.6.0 (49 atoms): 102 s on 8 vCPUs (AMD EPYC).", "r²SCAN+rVV10 single points that steer the search in the DFT code, 4 runs (49 atoms): 14 to 16 s each on one H100.", "search for sites and paths on the learned potential PET-MAD-S v1.6.0, corrected to the DFT points so far, 8 runs (49 atoms): 54 to 199 s each on 8 vCPUs (AMD EPYC, Intel Xeon).", "r²SCAN+rVV10 points that settle a minimum, and its search for lower states, in the DFT code, 2 runs (49 atoms): 47 to 88 s each on one H100.", "r²SCAN+rVV10 points that settle a saddle, and its search for lower states, in the DFT code (49 atoms): 63 s on one H100.", "r²SCAN+rVV10 single point of a clean slab, with the search for lower states, in the DFT code (48 atoms): 441 s on 16 vCPUs (Intel Xeon).", "r²SCAN+rVV10 states of a free atom in the DFT code (1 atoms): 26 s on 8 vCPUs (AMD EPYC).", "r²SCAN+rVV10 single point of a clean slab, for its band edges, in the DFT code (48 atoms): 10 s on 32 vCPUs (Intel Xeon).", "r²SCAN+rVV10 single points for the adatom's vibrations in the DFT code, 2 runs (49 atoms): 27 to 34 s each on one H100.", "rev-vdW-DF2 scan of a sheet's lattice constant in the DFT code (3 atoms): 22 s on 8 vCPUs (AMD EPYC).", "rev-vdW-DF2 relaxation of a clean slab, 2 runs (48 atoms): 20 to 241 s each on 16 vCPUs (Intel Xeon 6975P-C, Intel Xeon Platinum 8488C).", "rev-vdW-DF2 single point of a clean slab, with the search for lower states, in the DFT code (48 atoms): 79 s on 16 vCPUs (AMD EPYC).", "rev-vdW-DF2 states of a free atom in the DFT code (1 atoms): 87 s on 8 vCPUs (Intel Xeon).", "rev-vdW-DF2 points that settle a minimum, and its search for lower states, in the DFT code, 3 runs (49 atoms): 30 to 60 s each on one H100.", "rev-vdW-DF2 points that settle a saddle, and its search for lower states, in the DFT code, 2 runs (49 atoms): 35 to 40 s each on one H100.", "rev-vdW-DF2 single points that steer the search in the DFT code, 2 runs (49 atoms): 11 to 33 s each on one H100.", "PBEsol scan of a sheet's lattice constant in the DFT code (3 atoms): 17 s on 8 vCPUs (AMD EPYC).", "PBEsol relaxation of a clean slab, 2 runs (48 atoms): 15 to 191 s each on 16 vCPUs (AMD EPYC, Intel Xeon).", "PBEsol single point of a clean slab, with the search for lower states, in the DFT code (48 atoms): 82 s on 16 vCPUs (Intel Xeon).", "PBEsol states of a free atom in the DFT code (1 atoms): 9 s on 8 vCPUs (AMD EPYC).", "PBEsol points that settle a minimum, and its search for lower states, in the DFT code, 2 runs (49 atoms): 30 to 35 s each on one H100.", "PBEsol points that settle a saddle, and its search for lower states, in the DFT code (49 atoms): 61 s on one H100.", "PBEsol single points that steer the search in the DFT code, 3 runs (49 atoms): 9 to 16 s each on one H100.", "HSE06+D3(BJ) single point of a clean slab, with the search for lower states, in the DFT code (48 atoms): 46 s on one H100.", "HSE06+D3(BJ) states of a free atom in the DFT code (1 atoms): 36 s on 8 vCPUs (AMD EPYC).", "HSE06+D3(BJ) single point of a clean slab, for its band edges, in the DFT code (48 atoms): 9 s on one H100.", "HSE06+D3(BJ) single points, with the search for lower states, in the DFT code (49 atoms): 127 s on one H100."]}